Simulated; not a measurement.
{"material": "amorphous In₅₄Zn₂₉Al₁₁Ga₆ oxide", "family": "amorphous oxide semiconductors", "design": {"base": "In", "second": "Ga", "second_percent": 6, "third": "Al", "third_percent": 11, "fourth": "Zn", "fourth_percent": 29}, "nominal_atomic_percent": {"Al": 4.67, "Ga": 2.55, "In": 22.93, "O": 57.54, "Zn": 12.31}, "method": "One cell of this glass, which learned potentials quenched from the melt and DFT then relaxed. One cell's values scatter about the glass's. Springs kept the hot anions from pairing. So fast a quench leaves more disorder than a real glass has, and the composition may really crystallise or unmix. VASP then calculated the cells in r²SCAN+rVV10 at one k-point, without spin. A cell counts as relaxed if no force is over 0.15 eV/Å. A learned potential proposes how the ions follow a strain or a field, and directions in which it slides are pinned. That can leave one cell's modulus a fifth too high. The moduli are Voigt's averages, an upper bound. Neighbours are counted within 1.32 times the cation's usual distance to its three nearest anions, and their means are over the cations. The mean bond length averages each kind of bond's median. The formation energy is from the elements' crystals and molecules, whose runs had their own cutoff and k-meshes, with no correction. The electrons' responses are plain r²SCAN's. ε∞ is from our DFT code, by perturbation theory on a 3×3×3 mesh, with the cells as VASP had relaxed them. The ions' part of κ is VASP's, with Born charges from a finite field at one k-point. The spectrum is VASP's, of independent electrons on a 3×3×3 mesh, with the empty bands raised by HSE06's shift. Tauc's line is fitted where α is 30,000 to 200,000 per cm, and no gap is given where it ends well below the cells' lowest transitions. The index is at 633 nm, from our DFT code's ε∞, with that spectrum's dispersion.", "check_against_measurements": {"summary": "Against measurements on dense films and bulk glasses of oxides and oxynitrides, this method's mean error, and its root-mean-square error in a change, were: density 1% low and 5% (45 cases); Young's modulus 18% low and 21% (29 cases); index 1% high and 3% (34 cases); dielectric constant κ 3% low and 37% (76 cases); Tauc gap 13% low and 23% (31 cases, and 1 with no value). Over amorphous materials of all sorts, they were 1% high and 2% for 50 bond lengths, and 1% high and 13% for 53 coordination numbers. No formation energy or thermal conductivity was compared. Those cases had ε∞ from VASP's finite field at one k-point, so the index and κ with our DFT code's ε∞ haven't been compared with measurements.", "properties": {"density": {"bar": "met", "least_change_taken_as_resolved": "12%"}, "Young's modulus": {"bar": "missed, with an error in a change of 21% (23% among films), against a bar of 11% and 64% for predicting no change", "least_change_taken_as_resolved": "26%"}, "refractive index": {"bar": "missed, with an error in a change of 4.1% among films, against a bar of 3.5% and 19% for predicting no change", "least_change_taken_as_resolved": "7%"}, "dielectric constant κ": {"bar": "missed, with an error in a change of 37% (45% among films), against a bar of 15% and 90% for predicting no change", "least_change_taken_as_resolved": "57%"}, "mean bond length": {"bar": "missed, with an error in a change of 2.7% among films, against a bar of 2% and 22% for predicting no change", "least_change_taken_as_resolved": "4%"}, "mean coordination number": {"bar": "missed, with an error in a change of 13% (15% among films), against a bar of 10% and 69% for predicting no change", "least_change_taken_as_resolved": "17%"}}}, "atoms_in_the_cell": {"Al": 5, "Ga": 2, "In": 23, "O": 57, "Zn": 12}, "density_g_per_cm3": 6.011, "youngs_modulus_gpa": 108.021, "mean_coordination": 5.095, "mean_bond_length_angstrom": 2.073, "formation_energy_ev_per_atom": -1.907, "static_dielectric_constant": 13.612, "refractive_index": 2.077, "bulk_modulus_gpa": 103.62, "shear_modulus_gpa": 40.724, "electronic_dielectric_constant": 4.096, "hse06_gap_between_levels_at_gamma_ev": 2.411, "failures": [], "structure_from_the_learned_potential": {"cubic_cell_side_angstrom": 10.859, "positions_angstrom": {"Al": [[1.898, 9.102, 2.102], [7.043, 5.654, 1.334], [8.684, 8.124, 7.48], [6.701, 4.525, 5.332], [7.598, 2.558, 8.697]], "Ga": [[1.552, 10.37, 4.894], [5.115, 0.919, 8.276]], "In": [[2.839, 1.749, 2.305], [5.867, 10.663, 3.045], [7.502, 7.898, 4.117], [0.416, 8.432, 9.014], [6.576, 5.544, 8.73], [7.782, 2.152, 3.926], [0.459, 2.397, 4.459], [3.797, 9.739, 10.724], [2.181, 5.182, 4.285], [0.181, 7.732, 4.125], [9.9, 10.527, 2.922], [9.462, 4.907, 3.703], [4.668, 7.272, 2.126], [1.185, 3.445, 9.997], [4.646, 6.258, 5.905], [9.427, 10.83, 6.348], [4.085, 3.597, 7.693], [0.988, 5.806, 7.048], [9.053, 0.242, 9.897], [9.551, 5.546, 9.604], [9.771, 3.283, 6.948], [0.983, 6.194, 0.979], [1.728, 0.913, 7.908]], "O": [[6.52, 6.194, 4.886], [9.227, 6.821, 4.352], [8.26, 4.192, 8.381], [0.577, 5.821, 2.947], [6.035, 10.317, 7.789], [2.016, 9.889, 9.229], [7.644, 5.724, 10.556], [2.358, 9.083, 3.792], [1.513, 6.89, 5.404], [2.648, 7.709, 1.276], [8.138, 9.018, 6.04], [10.602, 7.187, 10.523], [8.592, 1.575, 7.602], [5.259, 5.378, 1.342], [4.028, 1.595, 6.88], [6.938, 7.255, 2.066], [9.838, 2.992, 3.053], [4.615, 5.065, 9.253], [6.738, 1.55, 2.19], [9.993, 6.954, 7.785], [3.022, 4.928, 6.414], [0.274, 1.568, 6.452], [8.285, 3.768, 5.33], [9.347, 0.955, 4.513], [4.788, 0.558, 10.063], [3.834, 6.506, 3.897], [7.801, 1.888, 10.287], [5.716, 3.379, 4.411], [0.129, 1.21, 9.395], [5.81, 4.734, 6.868], [1.982, 7.191, 8.336], [1.377, 2.331, 0.93], [2.286, 10.265, 6.543], [5.154, 9.273, 1.487], [4.381, 8.157, 6.555], [4.487, 2.71, 1.172], [2.354, 10.527, 1.177], [5.666, 8.966, 4.315], [2.619, 2.585, 8.829], [4.036, 0.711, 3.61], [2.381, 5.168, 10.681], [7.635, 4.501, 2.503], [4.465, 8.196, 9.513], [7.627, 9.624, 10.32], [6.516, 0.726, 4.966], [2.31, 3.212, 3.793], [9.961, 0.604, 1.018], [5.879, 2.593, 8.525], [9.628, 9.592, 8.216], [0.172, 8.822, 2.28], [1.113, 0.658, 3.5], [0.093, 4.335, 5.445], [7.977, 9.641, 2.856], [10.709, 9.601, 5.062], [10.462, 4.367, 0.271], [7.243, 7.421, 8.178], [0.15, 4.382, 8.341]], "Zn": [[5.704, 3.518, 2.484], [3.088, 8.821, 7.764], [7.348, 8.91, 1.134], [4.107, 4.274, 0.161], [10.176, 2.632, 1.219], [3.366, 6.566, 9.569], [6.051, 1.583, 0.318], [6.299, 9.903, 5.986], [6.285, 8.893, 9.074], [4.774, 1.712, 5.097], [0.95, 0.532, 0.163], [3.828, 8.559, 4.771]]}}, "structure_relaxed_by_dft": {"cubic_cell_side_angstrom": 10.84, "positions_angstrom": {"Al": [[1.884, 9.082, 2.08], [7.032, 5.641, 1.338], [8.677, 8.107, 7.455], [6.697, 4.51, 5.337], [7.586, 2.559, 8.687]], "Ga": [[1.558, 10.368, 4.88], [5.1, 0.911, 8.271]], "In": [[2.829, 1.739, 2.296], [5.855, 10.64, 3.038], [7.493, 7.888, 4.108], [0.42, 8.427, 8.994], [6.551, 5.532, 8.718], [7.765, 2.147, 3.916], [0.459, 2.398, 4.443], [3.785, 9.709, 10.706], [2.176, 5.172, 4.281], [0.187, 7.723, 4.117], [9.88, 10.514, 2.901], [9.444, 4.904, 3.7], [4.674, 7.274, 2.138], [1.172, 3.443, 9.987], [4.643, 6.245, 5.892], [9.396, 10.811, 6.325], [4.07, 3.595, 7.692], [0.996, 5.804, 7.038], [9.044, 0.252, 9.854], [9.524, 5.546, 9.575], [9.766, 3.275, 6.939], [0.963, 6.187, 0.98], [1.734, 0.912, 7.893]], "O": [[6.521, 6.18, 4.887], [9.216, 6.81, 4.36], [8.249, 4.184, 8.354], [0.575, 5.817, 2.946], [6.022, 10.29, 7.778], [2.024, 9.881, 9.219], [7.62, 5.693, 10.535], [2.335, 9.06, 3.769], [1.526, 6.893, 5.397], [2.655, 7.704, 1.252], [8.113, 9.001, 6.023], [10.577, 7.185, 10.498], [8.577, 1.559, 7.601], [5.246, 5.375, 1.35], [4.01, 1.593, 6.876], [6.952, 7.246, 2.058], [9.821, 2.993, 3.044], [4.595, 5.056, 9.243], [6.72, 1.55, 2.187], [9.987, 6.939, 7.757], [3.013, 4.922, 6.41], [0.285, 1.567, 6.436], [8.28, 3.754, 5.335], [9.334, 0.962, 4.502], [4.769, 0.554, 10.06], [3.828, 6.488, 3.888], [7.806, 1.901, 10.284], [5.71, 3.362, 4.418], [0.133, 1.221, 9.365], [5.797, 4.717, 6.865], [1.983, 7.188, 8.328], [1.365, 2.333, 0.932], [2.299, 10.242, 6.529], [5.163, 9.259, 1.466], [4.409, 8.15, 6.542], [4.467, 2.703, 1.178], [2.357, 10.515, 1.18], [5.631, 8.922, 4.273], [2.612, 2.584, 8.824], [4.02, 0.696, 3.607], [2.362, 5.159, 10.674], [7.616, 4.486, 2.511], [4.468, 8.17, 9.502], [7.64, 9.605, 10.283], [6.509, 0.703, 4.958], [2.316, 3.205, 3.782], [9.942, 0.594, 0.996], [5.863, 2.591, 8.537], [9.619, 9.575, 8.19], [0.16, 8.796, 2.256], [1.107, 0.664, 3.474], [0.103, 4.338, 5.431], [7.959, 9.635, 2.853], [10.692, 9.591, 5.051], [10.426, 4.377, 0.273], [7.248, 7.395, 8.167], [0.154, 4.378, 8.329]], "Zn": [[5.669, 3.528, 2.491], [3.114, 8.802, 7.761], [7.341, 8.908, 1.121], [4.091, 4.266, 0.167], [10.133, 2.628, 1.204], [3.351, 6.554, 9.578], [6.045, 1.585, 0.319], [6.241, 9.846, 5.973], [6.284, 8.864, 9.065], [4.768, 1.692, 5.1], [0.955, 0.535, 0.158], [3.789, 8.54, 4.773]]}}, "run_times": ["r²SCAN response to a field in our DFT code, 4 runs (99 to 101 atoms): 25 to 30 s each on one H100."]}